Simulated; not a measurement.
{"formula": "TiW", "space_group": "Pbcm", "property": "orbital make-up of the electronic states", "method": {"name": "r²SCAN, with Löwdin's projections of the states", "program": "our DFT code", "known_error": "In our tests on 61 crystals, our DFT code and VASP agreed within 0.05 eV on a centre and 1 point on a share nine times in ten, but another choice of orbitals often changes a share by 10 to 60% of itself, and typically moves a centre by 0.1 eV, or by 0.3 for an early metal's d and 0.7 for a metal's p."}, "notes": ["Our DFT code projects the states on free atoms' orbitals, made orthogonal by Löwdin's method, and our own script averages over energy, so counts and shares are approximate.", "A shell's centre is the mean energy of the middle 80% of its filled states, over all its element's atoms, and its marks are the means around their 10% and 90% points. Its count includes its share of the bonds, so a formally empty shell has one too.", "Energies are from the Fermi level, and states are counted down to −17 eV. A shell may have gaps between its marks, so its centre is a mean and needn't be a level. Weight in a distant band can pull a mark far out, and the centre too.", "Densities of states are of both spins, and are converged to about 5%, except beside narrow peaks and in dips. Those at the Fermi level are averaged over about 0.1 eV, so beside a steep edge they take in its tail.", "The rest of the states lies in shells that aren't named, such as most elements' outer s, or in no orbital, as between the atoms. Most metals' empty p shells aren't projected on, so their neighbours' counts and shares take in part of that weight.", "These states are calculated without spin–orbit coupling, which would split W 5d."], "structure": {"cell": {"a": 6.36, "b": 13.491, "c": 4.525}, "sites": [["Ti", "4d", 0.1105, 0.166, 0.25], ["Ti", "4d", 0.3586, 0.6663, 0.25], ["Ti", "4d", 0.378, 0.3345, 0.25], ["W", "4d", 0.1257, 0.8392, 0.25], ["W", "4d", 0.1237, 0.4954, 0.25], ["W", "4d", 0.3733, 0.9996, 0.25]], "relaxed_in": "r²SCAN", "starting_structure": "a calculated one from the Open Quantum Materials Database"}, "values": {"filled_shells": {"Ti 3d": {"electrons_per_atom": 2.9, "centre_eV": -1.35, "lower_mark_eV": -3.4, "upper_mark_eV": -0.2}, "W 5d": {"electrons_per_atom": 5.1, "centre_eV": -2.2, "lower_mark_eV": -4.1, "upper_mark_eV": -0.6}}, "states_at_the_fermi_level_per_eV_per_atom": 1.25, "mean_states_per_eV_per_atom_in_ranges_from_the_fermi_level": {"−1.5 to 0 eV": 1.29, "−0.3 to 0 eV": 1.24, "0 to 0.3 eV": 1.12, "0 to 1.5 eV": 0.69}, "shares_at_the_fermi_level_percent": {"Ti 3d": 57, "W 5d": 27, "the rest": 15}, "states_at_the_fermi_level_per_eV_per_atom_of_its_element": {"Ti 3d": 1.43, "W 5d": 0.68}}, "ground_state": {"method": "r²SCAN", "program": "our DFT code", "energy_above_hull_meV_per_atom": 73, "magnetic_order": "none"}, "notes_on_the_results": {"notes": ["Within 1.5 eV of the Fermi level the density of states, per eV and atom and averaged over about 0.1 eV, is highest (1.44) at −0.40 eV. Within 1.5 eV of the Fermi level it is lowest (0.40) at +1.05 eV.", "The remaining notes are on the crystal's structure and ground state.", "Another structure of this formula, one from OQMD in space group Cmmm, lies 27 meV per atom below the crystal."]}, "run_times": {"this_property": ["Our DFT code, r²SCAN single point with density of states (24 atoms, 144 k-points, 825-point k-mesh for the density of states): 87 s on 16 vCPUs (AMD EPYC)."]}}